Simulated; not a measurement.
{"formula": "LaPdScSe3", "space_group": "P2_1/m", "property": "optical response and colour of a metal", "method": {"name": "r²SCAN", "program": "dft", "known_error": "In our tests on 21 metals, its reflectance near 633 nm missed the measured one by 4 percentage points in the median, but by 19 to 28 in copper, TiN and AuAl₂, and in an earlier test by 38 in VN."}, "notes": ["The spectrum is that of independent particles, without local fields or spin–orbit coupling. The free electrons' damping isn't calculated, but taken as 0.1 eV. The transitions between bands are smeared by 0.1 eV, and their lifetimes, which would smooth peaks and dips, are left out.", "A reflectance is a flat surface's at normal incidence, and the colour is that of its mirror reflection in daylight. They and ε are means over polarisations. The film is free-standing and has that mean ε, and the sunlight is AM1.5G. The sphere is far smaller than the wavelength, and a value for a range is a mean over photon energy.", "r²SCAN misplaces the f levels of La, so the transitions from or to them are unreliable."], "caution": "Some of these results are doubtful; see the notes after them.", "values": {"unscreened_plasma_energy_of_free_electrons_eV": null, "polarisation_of_plasmon_and_onset": "none, as they are those of the mean ε", "lowest_plasmon_eV": null, "interband_onset_eV": 0.79, "reflectance_percent": {"450 nm": 37, "550 nm": 38, "633 nm": 38, "650 nm": 38}, "permittivity_at_633_nm": {"ε1": 15, "ε2": 7.2}, "interband_ε2": {"0.5 eV": 0.41, "0.75 eV": 0.75, "1 eV": 2.0, "1.25 eV": 2.5, "1.5 eV": 3.2, "2 eV": 7.8, "3 eV": 11, "5 eV": 8.5}, "colour_CIELAB": {"L*": 68, "a*": -1, "b*": 1, "C*": 2}, "sunlight_absorbed_by_an_opaque_piece_percent": 65, "daylight_through_a_10_nm_film_percent": 37, "width_of_hyperbolic_range_eV": 0.0, "absorption_of_a_small_sphere_in_water_um2_per_um3": {"400 to 700 nm": 8.3, "700 to 1350 nm": 1.4}, "mean_interband_ε2_from_800_to_2500_nm": 1.9}, "structure": {"cell": {"a": 7.57, "b": 3.976, "c": 9.378, "beta": 105.2}, "sites": [["La", "2e", 0.2262, 0.25, 0.2886], ["Pd", "2e", 0.0987, 0.25, 0.5985], ["Sc", "2e", 0.6908, 0.25, 0.1728], ["Se", "2e", 0.0747, 0.25, 0.8612], ["Se", "2e", 0.5723, 0.25, 0.8643], ["Se", "2e", 0.7027, 0.25, 0.4601]], "relaxed_in": "r²SCAN", "starting_structure": "a calculated one from the Alexandria database"}, "ground_state": {"method": "r²SCAN", "program": "dft", "energy_above_hull_meV_per_atom": 40, "magnetic_order": "none"}, "notes_on_the_results": {"notes": ["In this method it is a semimetal, whose few free carriers depend on how the Fermi level is smeared. Their plasma energy comes out about 0.4 eV (0.5 along b, 0.4 at 7° from a and 0.2 nearly perpendicular to the ab plane), which is too rough to count as a value, and the plasmon gets none either.", "Up to 8 eV, the mean ε₂ of the transitions between bands has local peaks of 11 at 3.0 eV and 9.1 at 5.4 eV. It first reaches 1 at 0.79 eV.", "At 633 nm, depending on the polarisation, the reflectance runs from 37 to 41%, a contrast of 4 points.", "The absorption of a small sphere of it in water has no strong, clear peak between 0.5 and 5 eV, but rises to 37 μm² per μm³ by 5 eV. The sphere's plasmon needs ε₁ near −3.5 and a small ε₂.", "From 5.55 eV to 6.97 eV, ε₁ is negative for one polarisation and positive for another. But to count as hyperbolic it has to be larger in size than ε₂ in both, and no such range is 0.05 eV wide. Within that stretch it comes nearest at 6.78 eV, where ε is −0.79 + 6.6i at 28° from c and 0.77 + 6.3i at 43° from a.", "The remaining notes are on the crystal's structure and ground state.", "The ground state's bands, in r²SCAN, touch or overlap only slightly, and that functional can close a real gap."]}, "run_times": {"this_property": ["r²SCAN single point with independent-particle optics (12 atoms, 240 k-points, 121 empty bands): 53 min on 16 vCPUs (AMD EPYC)."]}}